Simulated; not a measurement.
{"formula": "Na2BaSi2O6", "space_group": "P2_1", "property": "spin–orbit splittings at the band edges", "method": {"name": "r²SCAN with spin–orbit coupling", "program": "dft", "known_error": "In our tests on 11 semiconductors with no atom heavier than tellurium, r²SCAN's split-off energies were typically 5% under the measured ones (in Carrier and Wei, arXiv:cond-mat/0403409), while its gaps are usually too narrow, and its spin splittings have had only one test against measurement (Sakano et al., arXiv:1205.3005)."}, "notes": ["The bands, and so the gap, were made self-consistent with spin–orbit coupling, with no atom moved.", "Coordinates of k are in the reciprocal axes of the conventional cell.", "The remaining notes are on the crystal's structure and ground state.", "The gap in r²SCAN is typically 20 to 30% too narrow, by our tests."], "structure": {"cell": {"a": 5.708, "b": 4.77, "c": 11.366, "beta": 91.47}, "sites": [["Na", "2a", 0.1818, -0.0022, 0.4851], ["Na", "2a", 0.3006, 0.5, 0.3211], ["Ba", "2a", 0.2518, 1.0121, 0.0971], ["Si", "2a", 0.2206, 0.9488, 0.8042], ["Si", "2a", 0.3218, 0.4567, 0.652], ["O", "2a", 0.0128, 0.5282, 0.1276], ["O", "2a", 0.1739, 0.6247, 0.7549], ["O", "2a", 0.2248, 0.5182, 0.5214], ["O", "2a", 0.2532, 0.1224, 0.679], ["O", "2a", 0.4024, 0.002, 0.3221], ["O", "2a", 0.4572, 0.9756, 0.8826]], "relaxed_in": "r²SCAN", "starting_structure": "a measured one from the Crystallography Open Database"}, "values": {"r²SCAN_gap_without_the_coupling_eV": 5.03, "r²SCAN_gap_with_the_coupling_eV": 5.03, "valence_top_at": "zone-boundary point k = (0, 0, 0.5)", "conduction_bottom_at": "Γ", "valence_spin_splitting_meV": 0, "valence_spin_splitting_coefficient_α_eV_Å": "under 0.05", "conduction_spin_splitting_meV": 0, "conduction_spin_splitting_coefficient_α_eV_Å": "under 0.05"}, "ground_state": {"method": "r²SCAN", "program": "dft", "energy_above_hull_meV_per_atom": 8, "magnetic_order": "none"}, "notes_on_the_results": {"notes": ["Without the coupling, neither edge is a threefold level that lies clear of the other bands, so no split-off energy is given.", "Spins at the valence edge: the band's two branches lie within 1 meV of each other. Near the zone-boundary point k = (0, 0, 0.5) they have no splitting that is linear in k, or one with a coefficient under 0.05 eV Å. The fit gives about 0.014, which is too small to be resolved here.", "Spins at the conduction edge: the band's two branches lie within 1 meV of each other. Near Γ they have no splitting that is linear in k, or one with a coefficient under 0.05 eV Å."]}, "run_times": {"this_property": ["r²SCAN+SOC single point with band energies (22 atoms, 32 k-points, with a search for the band edges over many further k-points): 90 s on 16 vCPUs (AMD EPYC)."]}}